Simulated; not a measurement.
{"material": "amorphous Hf₇₈La₁₄Si₈ oxide", "family": "amorphous high-κ oxides", "design": {"base": "Hf", "second": "La", "second_percent": 14, "third": "Si", "third_percent": 8, "fourth": null, "fourth_percent": 0, "nitrogen": 0}, "nominal_atomic_percent": {"Hf": 26.62, "La": 4.78, "O": 65.87, "Si": 2.73}, "method": "One cell of this glass, which learned potentials quenched from the melt and DFT then relaxed. One cell's values scatter about the glass's. Springs kept the hot anions from pairing. So fast a quench leaves more disorder than a real glass has, and the composition may really crystallise or unmix. VASP then calculated the cells in r²SCAN+rVV10 at one k-point, without spin. A cell counts as relaxed if no force is over 0.15 eV/Å. A learned potential proposes how the ions follow a strain or a field, and directions in which it slides are pinned. That can leave one cell's modulus a fifth too high. The moduli are Voigt's averages, an upper bound. Neighbours are counted within 1.32 times the cation's usual distance to its three nearest anions, and their means are over the cations. The mean bond length averages each kind of bond's median. The formation energy is from the elements' crystals and molecules, whose runs had their own cutoff and k-meshes, with no correction. The electrons' responses are plain r²SCAN's. The spectrum is of independent electrons on a finer mesh, with the empty bands raised by HSE06's shift. Tauc's line is fitted where α is 30,000 to 200,000 per cm, and no gap is given where it ends well below the cells' lowest transitions. The index is at 633 nm, from ε∞ in a finite field, with that spectrum's dispersion.", "check_against_measurements": {"summary": "Against measurements on dense films and bulk glasses of oxides and oxynitrides, this method's mean error, and its root-mean-square error in a change, were: density 1% low and 5% (45 cases); Young's modulus 18% low and 21% (29 cases); index 1% high and 3% (34 cases); dielectric constant κ 3% low and 37% (76 cases); Tauc gap 13% low and 23% (31 cases, and 1 with no value). Over amorphous materials of all sorts, they were 1% high and 2% for 50 bond lengths, and 1% high and 13% for 53 coordination numbers. No formation energy or thermal conductivity was compared.", "properties": {"density": {"bar": "met", "least_change_taken_as_resolved": "12%"}, "Young's modulus": {"bar": "missed, with an error in a change of 21% (23% among films), against a bar of 11% and 64% for predicting no change", "least_change_taken_as_resolved": "26%"}, "refractive index": {"bar": "missed, with an error in a change of 4.1% among films, against a bar of 3.5% and 19% for predicting no change", "least_change_taken_as_resolved": "7%"}, "dielectric constant κ": {"bar": "missed, with an error in a change of 37% (45% among films), against a bar of 15% and 90% for predicting no change", "least_change_taken_as_resolved": "57%"}, "Tauc gap": {"bar": "missed, with an error in a change of 23%, against a bar of 9% and 39% for predicting no change", "least_change_taken_as_resolved": "26%"}, "mean bond length": {"bar": "missed, with an error in a change of 2.7% among films, against a bar of 2% and 22% for predicting no change", "least_change_taken_as_resolved": "4%"}, "mean coordination number": {"bar": "missed, with an error in a change of 13% (15% among films), against a bar of 10% and 69% for predicting no change", "least_change_taken_as_resolved": "17%"}}}, "atoms_in_the_cell": {"Hf": 26, "La": 4, "O": 64, "Si": 3}, "density_g_per_cm3": 8.286, "youngs_modulus_gpa": 109.557, "mean_coordination": 6.152, "mean_bond_length_angstrom": 2.141, "formation_energy_ev_per_atom": -3.668, "static_dielectric_constant": 17.366, "refractive_index": 2.021, "tauc_gap_ev": 5.604, "bulk_modulus_gpa": 92.795, "shear_modulus_gpa": 42.033, "electronic_dielectric_constant": 3.972, "hse06_gap_between_levels_at_gamma_ev": 5.548, "failures": [], "structure_from_the_learned_potential": {"cubic_cell_side_angstrom": 10.841, "positions_angstrom": {"Hf": [[7.2, 7.916, 10.817], [2.743, 1.169, 9.906], [10.456, 1.987, 8.927], [2.671, 5.188, 5.022], [2.175, 8.063, 4.031], [10.099, 9.239, 9.976], [4.615, 2.907, 2.467], [1.327, 4.19, 0.559], [5.426, 1.526, 7.93], [1.989, 7.311, 9.811], [8.714, 0.074, 6.943], [4.209, 0.269, 5.084], [5.709, 3.775, 5.653], [9.863, 4.03, 6.306], [8.572, 3.958, 0.491], [4.507, 10.455, 1.886], [4.581, 9.502, 9.109], [7.551, 9.445, 3.672], [6.531, 6.204, 2.409], [10.08, 5.878, 9.13], [9.949, 7.856, 6.109], [2.24, 2.904, 7.174], [8.324, 3.407, 3.751], [6.588, 4.69, 9.164], [9.801, 1.228, 1.933], [1.309, 9.847, 1.635]], "La": [[7.137, 0.834, 0.001], [1.462, 2.35, 3.666], [10.163, 6.495, 2.756], [1.639, 9.901, 7.131]], "O": [[0.397, 3.601, 7.881], [8.372, 10.654, 2.355], [1.263, 2.618, 10.24], [3.638, 2.483, 8.567], [9.984, 10.771, 8.676], [2.589, 10.04, 9.419], [9.725, 2.037, 3.93], [8.231, 9.614, 10.594], [9.796, 4.783, 4.429], [2.831, 6.028, 0.533], [6.292, 8.341, 8.902], [7.809, 7.743, 1.911], [5.389, 1.39, 1.442], [8.886, 4.284, 9.168], [6.092, 3.447, 7.669], [3.813, 6.966, 4.98], [0.099, 3.173, 1.833], [8.132, 2.496, 1.879], [10.67, 10.682, 0.496], [1.192, 5.517, 9.517], [8.896, 7.907, 4.439], [6.011, 5.624, 4.646], [4.807, 0.666, 9.718], [1.415, 1.193, 8.254], [1.058, 7.587, 5.694], [10.353, 9.818, 6.229], [9.504, 1.96, 7.048], [5.549, 10.29, 3.67], [8.336, 8.56, 7.308], [6.236, 3.13, 3.75], [10.267, 5.263, 0.469], [5.065, 4.831, 1.717], [5.267, 1.795, 5.911], [4.506, 10.503, 7.295], [7.337, 5.735, 0.083], [9.407, 2.062, 10.669], [5.958, 7.872, 6.297], [5.33, 7.085, 0.897], [0.533, 8.542, 3.021], [3.562, 7.802, 8.777], [6.015, 7.821, 3.66], [2.818, 3.311, 1.58], [2.501, 1.421, 5.847], [3.663, 1.198, 3.377], [9.06, 7.409, 9.915], [3.095, 9.024, 2.42], [0.628, 0.426, 2.855], [6.876, 3.151, 10.411], [9.866, 5.93, 7.061], [1.172, 3.946, 5.566], [7.757, 10.521, 5.276], [2.789, 0.326, 0.946], [5.538, 9.555, 0.345], [7.184, 0.616, 8.239], [3.717, 3.862, 4.1], [3.711, 4.342, 6.582], [7.838, 3.699, 5.736], [0.826, 8.305, 0.299], [1.705, 6.087, 3.462], [0.429, 8.014, 8.566], [8.152, 5.008, 2.415], [4.8, 5.205, 9.863], [2.88, 9.617, 5.155], [7.166, 6.146, 7.849]], "Si": [[4.438, 5.761, 0.477], [5.43, 7.107, 4.991], [6.98, 7.701, 7.565]]}}, "structure_relaxed_by_dft": {"cubic_cell_side_angstrom": 10.811, "positions_angstrom": {"Hf": [[7.178, 7.9, 10.792], [2.731, 1.179, 9.912], [10.427, 1.965, 8.913], [2.632, 5.188, 5.018], [2.169, 8.037, 4.0], [10.069, 9.205, 9.942], [4.61, 2.895, 2.465], [1.342, 4.186, 0.55], [5.403, 1.528, 7.917], [2.0, 7.298, 9.78], [8.693, 0.07, 6.922], [4.22, 0.259, 5.082], [5.704, 3.772, 5.653], [9.832, 4.016, 6.294], [8.536, 3.956, 0.492], [4.493, 10.422, 1.894], [4.575, 9.479, 9.103], [7.542, 9.403, 3.645], [6.52, 6.183, 2.404], [10.074, 5.861, 9.105], [9.934, 7.826, 6.099], [2.226, 2.897, 7.164], [8.303, 3.396, 3.743], [6.571, 4.693, 9.136], [9.789, 1.228, 1.925], [1.306, 9.813, 1.61]], "La": [[7.117, 0.835, 0.008], [1.47, 2.324, 3.676], [10.14, 6.474, 2.733], [1.67, 9.858, 7.119]], "O": [[0.376, 3.6, 7.882], [8.356, 10.625, 2.327], [1.231, 2.606, 10.21], [3.621, 2.486, 8.557], [9.952, 10.735, 8.654], [2.573, 9.988, 9.453], [9.714, 2.026, 3.935], [8.219, 9.589, 10.571], [9.761, 4.782, 4.414], [2.821, 6.046, 0.56], [6.27, 8.31, 8.88], [7.801, 7.73, 1.913], [5.393, 1.373, 1.454], [8.818, 4.303, 9.14], [6.062, 3.437, 7.661], [3.797, 6.944, 4.945], [0.123, 3.186, 1.839], [8.116, 2.489, 1.882], [10.664, 10.674, 0.462], [1.226, 5.492, 9.49], [8.878, 7.883, 4.43], [6.0, 5.615, 4.646], [4.782, 0.673, 9.704], [1.421, 1.181, 8.239], [1.069, 7.523, 5.674], [10.345, 9.787, 6.226], [9.463, 1.961, 7.042], [5.544, 10.253, 3.667], [8.315, 8.539, 7.289], [6.215, 3.14, 3.742], [10.235, 5.241, 0.439], [5.057, 4.822, 1.723], [5.271, 1.793, 5.89], [4.471, 10.478, 7.279], [7.296, 5.733, 0.097], [9.374, 2.068, 10.649], [5.924, 7.902, 6.267], [5.315, 7.082, 0.906], [0.522, 8.528, 3.007], [3.547, 7.793, 8.705], [6.0, 7.807, 3.636], [2.864, 3.272, 1.473], [2.508, 1.415, 5.84], [3.666, 1.185, 3.372], [9.015, 7.38, 9.864], [3.09, 8.978, 2.396], [0.631, 0.411, 2.841], [6.844, 3.152, 10.386], [9.84, 5.916, 7.044], [1.147, 3.918, 5.563], [7.748, 10.483, 5.251], [2.788, 0.333, 0.968], [5.517, 9.528, 0.334], [7.151, 0.592, 8.219], [3.637, 3.845, 4.055], [3.697, 4.333, 6.552], [7.815, 3.69, 5.733], [0.805, 8.259, 0.301], [1.686, 6.056, 3.427], [0.422, 7.964, 8.542], [8.134, 4.989, 2.4], [4.775, 5.201, 9.841], [2.876, 9.583, 5.123], [7.107, 6.12, 7.774]], "Si": [[4.425, 5.758, 0.49], [5.41, 7.103, 4.971], [6.948, 7.687, 7.53]]}}, "run_times": ["melt and quench on the learned potential PET-MAD-S 1.6 (with VASP's single points, to correct its pressure), 6 runs (97 to 102 atoms): 3,108 to 7,745 s each on 4 vCPUs (AMD EPYC, Intel Xeon).", "r²SCAN+rVV10 relaxation in VASP, 6 runs (97 to 102 atoms): 506 to 3,589 s each on 16 vCPUs (AMD EPYC, Intel Xeon).", "r²SCAN response to a field in VASP, 4 runs (97 to 102 atoms): 1,177 to 2,418 s each on 16 vCPUs (AMD EPYC, Intel Xeon).", "r²SCAN+rVV10 force constants in VASP, 4 runs (97 to 102 atoms): 748 to 1,043 s each on 16 vCPUs (AMD EPYC, Intel Xeon).", "r²SCAN+rVV10 elastic constants in VASP, 6 runs (97 to 102 atoms): 1,094 to 1,915 s each on 16 vCPUs (AMD EPYC, Intel Xeon).", "HSE06 levels in VASP, 4 runs (97 to 102 atoms): 266 to 398 s each on 16 vCPUs (AMD EPYC, Intel Xeon).", "r²SCAN optical spectrum in VASP, 4 runs (97 to 102 atoms): 633 to 1,116 s each on 16 vCPUs (AMD EPYC, Intel Xeon)."]}